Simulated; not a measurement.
{"fragment": "cyclo[C(CH2CH3)(SiI)CHCHCHCH]", "formula": "SiC7H9I", "face": "NiSi(010)", "about": "Part of a network of reactions for the thermal atomic layer deposition of NiSi on itself. The slab was cut from the crystal at rev-vdW-DF2's lattice (a = 5.156, b = 3.364, c = 5.600 Å), and is 6.7 Å thick, with its lowest 40% of atoms held and Ni and Si outermost. In rev-vdW-DF2 its surface energy is 16% above that of the lowest face that was tried, (111), at chemical potentials midway between those of the film's equilibria with its two neighbouring solids. In rev-vdW-DF2's tests of this slab with Cl, CO and an adatom, a finer k-mesh than the energies' moved an energy of adsorption by up to 0.01 eV (0.9%), a wider cell (where the site was the same) by 0.05 eV (3.9%), and more held layers by 0.03 eV (2.3%), where the percentages are of those energies' mean size. Large adsorbates in the wide cell also shift the top atoms sideways, by up to 0.5 Å, which those tests don't cover. ", "method": "Plane-wave PAW DFT. rev-vdW-DF2 made the structures and vibrations, from starts that learned potentials proposed, and r²SCAN+rVV10, optB88-vdW and RPBE are single points on those structures. optB88-vdW is close kin to rev-vdW-DF2, so their agreement shows little, and RPBE has no dispersion, so it binds large fragments too weakly. A star marks what is adsorbed. Each fragment is alone in its cell on a clean face, where a film that grows is crowded and rough. Energies are electronic, with no zero-point energy unless they say so. The slab is Ni40Si40, with its lowest 32 atoms held, in a cell of 1.16 nm² by 25 Å, with a dipole correction. Its k-mesh is 2×2 shifted for structures and 3×3 shifted for energies, which are extrapolated from a Gaussian smearing of 0.2 eV. Each energy had a search for lower electronic states. rev-vdW-DF2's also tested for a magnet, and the other methods have spin only where it found one. Free molecules and solids were relaxed in rev-vdW-DF2 too, in cells and meshes of their own, and each method has one cutoff for them and the slab. Atoms count as bonded within 1.22 times the sum of their covalent radii plus 0.1 Å, and hollows of different stacking aren't told apart. Wavenumbers are with the slab held still, so by the reduced mass the stretch of a bond to one of its atoms is too low, by up to about half where that atom is much the lighter.", "search": "The learned potential PET-MAD relaxed 112 starts, which were made by docking it at random sites. It then tried 96 changes to the lowest. Another learned potential relaxed 144 more starts. DFT relaxed 5 of the proposed structures.", "known_errors": ["Against 9 binding energies of H, O and small molecules on Ru, Rh and Ir, derived from measurements, the mean absolute error was 0.33 eV (29% of the mean size) in rev-vdW-DF2, 0.49 (43%) in r²SCAN+rVV10, 0.33 (29%) in optB88-vdW and 0.29 (25%) in RPBE. In rev-vdW-DF2, all of them were too strong. RPBE's error is mostly that of NH₃ and two alkanes, which it binds too weakly or not at all. In rev-vdW-DF2, 7 differences between them of over 0.2 eV (0.61 on average) were 25% off, and 100% had the right sign. So rev-vdW-DF2 missed our pass mark (0.2 eV and 25%, with differences under 50% off and 85% right in sign). Trends between faces are barely tested. No measured case had a halogen, a precursor or a large ligand, or was on Mo or a compound.", "A random 75 early fragments were searched again, about three times as hard and from another seed. In rev-vdW-DF2 that found a state over 0.1 eV lower (3% of a mean formation energy) in 6 of them, by at most 0.8 eV. The larger ones among them had had about 50 to 65 starts on PET-MAD, where later ones have 112."], "first_starts_that_became_something_else_on_PET-MAD": {"[CH3][CH2][C]12[CH][CH][CH][CH]1[Si]2[I]*": 11, "cyclo[C(CH2CH3)(Si)CHCHCHCH]* + I*": 9, "cyclo[C(CH2CH3)CH(SiI)CHCHCH]*": 8, "[CH3][CH2][C]12[CH][CH][CH][CH]1[Si]2* + I*": 4, "others": 9}, "formation_energy_eV": {"reaction": "7 CH4(g) + SiH4(g) + HI(g) → cyclo[C(CH2CH3)(SiI)CHCHCHCH]* + 12 H2(g)", "rev-vdW-DF2": 3.7, "r²SCAN+rVV10": 4.2, "optB88-vdW": 3.78, "RPBE": 6.69, "range": "2.99 eV, 65% of their mean size (0.50 eV without RPBE)", "signs": "agree"}, "in_rev-vdW-DF2": {"bonded": "Si to 1 Ni and 2 Si; I to 1 Si; C to 1 Ni; C to 1 Si (×2)", "bonds_to_the_slab_Å": {"Si9–Ni(s)": [2.3], "Si9–Si(s)": [2.31, 2.64], "I10–Si(s)": [2.89], "C13–Ni(s)": [2.19], "C15–Si(s)": [1.94], "C17–Si(s)": [1.93]}, "own_bonds_Å": {"C1–C5": 1.53, "C5–C8": 1.55, "C8–Si9": 1.99, "Si9–I10": 2.74, "C8–C11": 1.51, "C11–C13": 1.38, "C13–C15": 1.51, "C8–C17": 1.56, "C15–C17": 1.55}, "bader_charge_e": -1.19, "bader_charges_e": {"C1": 0.02, "C5": 0.05, "C8": -0.53, "Si9": 0.88, "I10": -0.36, "C11": -0.08, "C13": -0.13, "C15": -0.57, "C17": -0.6}, "work_function_eV": {"clean": 5.01, "with_it": 4.26}, "d_band_centre_of_the_bonded_atoms_when_clean_eV": -1.77, "largest_move_of_a_slab_atom_Å": 0.33, "poses_and_their_eV_above_it_on_the_structures_mesh": [["Si to 1 Ni and 2 Si; I to 1 Si; C to 1 Ni; C to 1 Si (×2)", 0.0], ["Si to 1 Ni and 2 Si; I to 1 Si; C to 1 Si (×2); C to 1 Ni", 0.04], ["Si to 2 Ni and 1 Si; C to 1 Si (×2); C to 1 Ni (×2)", 0.14], ["Si to 1 Ni and 2 Si; I to 1 Si; C to 1 Ni (×2); C to 1 Si (×2)", 0.18]], "structure_Å": "C1 0.00 0.00 4.27; H2 -0.39 0.91 3.78; H3 -0.63 -0.84 3.96; H4 -0.13 0.12 5.36; C5 1.47 -0.24 3.94; H6 1.83 -1.14 4.47; H7 2.08 0.60 4.32; C8 1.77 -0.42 2.43; Si9 1.06 1.09 1.35; I10 1.20 3.50 2.65; C11 3.25 -0.74 2.29; H12 4.02 -0.04 2.60; C13 3.45 -2.10 2.15; H14 4.37 -2.62 2.43; C15 2.16 -2.83 1.84; H16 1.93 -3.66 2.52; C17 1.11 -1.70 1.82; H18 0.20 -1.98 2.38; Si(s) 2.78 1.72 -0.07; Si(s) 0.44 -1.15 0.09; Ni(s) -0.81 0.78 0.05; Si(s) 0.55 4.27 -0.07; Ni(s) 4.23 -1.61 0.16; Si(s) 2.66 -3.38 0.04"}, "doubts": ["Some of these results are doubtful; see the notes after them."], "notes_on_the_results": {"doubts": ["In DFT 1 of its 5 starts didn't stay whole, and the lowest of those became cyclo[C(CH2CH3)(Si)CHCHCHCH]* + I*, so this minimum may be a high and short-lived one, whose energy is no guide to how strongly the face binds it."]}, "run_times": ["a search for a fragment's poses with the learned potential PET-MAD (98 atoms): 577 s on 16 vCPUs (Intel Xeon).", "relaxations with a learned potential, and not DFT (98 atoms): 33 s on one shared H100.", "rev-vdW-DF2 relaxation of a slab, 6 runs (80 to 98 atoms): 40 to 344 s each on 16 vCPUs (AMD EPYC, Intel Xeon).", "rev-vdW-DF2 single point on a slab, with a search for lower electronic states, 3 runs (80 to 98 atoms): 38 to 545 s each on 16 vCPUs (Intel Xeon).", "r²SCAN+rVV10 single point on a slab, with a search for lower electronic states, 2 runs (80 to 98 atoms): 309 to 477 s each on 16 vCPUs (Intel Xeon).", "optB88-vdW single point on a slab, with a search for lower electronic states, 2 runs (80 to 98 atoms): 35 to 69 s each on 16 vCPUs (AMD EPYC).", "RPBE single point on a slab, with a search for lower electronic states, 2 runs (80 to 98 atoms): 28 to 48 s each on 16 vCPUs (AMD EPYC).", "rev-vdW-DF2 force constants of an adsorbate by finite differences in the DFT code, 3 runs (98 atoms): 495 to 1,405 s each on 16 vCPUs (AMD EPYC, Intel Xeon)."]}